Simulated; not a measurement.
{"formula": "Ti2CrIr2AgAl2", "space_group": "P-4m2", "property": "orbital make-up of the electronic states", "method": {"name": "r²SCAN, with Löwdin's projections of the states", "program": "our DFT code", "known_error": "In our tests on 61 crystals, our DFT code and VASP agreed within 0.05 eV on a centre and 1 point on a share nine times in ten, but another choice of orbitals often changes a share by 10 to 60% of itself, and typically moves a centre by 0.1 eV, or by 0.3 for an early metal's d and 0.7 for a metal's p."}, "notes": ["Our DFT code projects the states on free atoms' orbitals, made orthogonal by Löwdin's method, and our own script averages over energy, so counts and shares are approximate.", "A shell's centre is the mean energy of the middle 80% of its filled states, over all its element's atoms, and its marks are the means around their 10% and 90% points. Its count includes its share of the bonds, so a formally empty shell has one too.", "Energies are from the Fermi level, and states are counted down to −12 eV, or −17 for Ti 3d, Cr 3d and Al 3p. A shell may have gaps between its marks, so its centre is a mean and needn't be a level. Weight in a distant band can pull a mark far out, and the centre too.", "Densities of states are of both spins, and are converged to about 5%, except beside narrow peaks and in dips. Those at the Fermi level are averaged over about 0.1 eV, so beside a steep edge they take in its tail.", "The rest of the states lies in shells that aren't named, such as most elements' outer s, or in no orbital, as between the atoms. Most metals' empty p shells aren't projected on, so their neighbours' counts and shares take in part of that weight.", "These states are calculated without spin–orbit coupling, which would split Ir 5d.", "The remaining notes are on the crystal's structure and ground state.", "r²SCAN puts the magnetic metals Cr, Fe and Co too low in energy beside many of their compounds, so one that has been made can seem unstable, most of all where that element is among its competing phases.", "r²SCAN can give a metal moments that are too large, or that the real one lacks, and can choose the wrong order."], "structure": {"cell": {"a": 4.337, "c": 6.172}, "sites": [["Ti", "2g", 0, 0.5, 0.24], ["Cr", "1a", 0, 0, 0], ["Ir", "1b", 0.5, 0.5, 0], ["Ir", "1d", 0, 0, 0.5], ["Ag", "1c", 0.5, 0.5, 0.5], ["Al", "2g", 0, 0.5, 0.7524]], "relaxed_in": "r²SCAN", "starting_structure": "a calculated one from the Open Quantum Materials Database"}, "values": {"filled_shells": {"Ti 3d": {"electrons_per_atom": 2.9, "centre_eV": -2.58, "lower_mark_eV": -5.7, "upper_mark_eV": -0.6}, "Cr 3d": {"electrons_per_atom": 5.2, "centre_eV": -2.19, "lower_mark_eV": -4.5, "upper_mark_eV": -0.7}, "Ir 5d": {"electrons_per_atom": 8.1, "centre_eV": -3.59, "lower_mark_eV": -5.4, "upper_mark_eV": -1.9}, "Ag 4d": {"electrons_per_atom": 9.7, "centre_eV": -6.14, "lower_mark_eV": -7.1, "upper_mark_eV": -4.0}, "Al 3p": {"electrons_per_atom": 2.5, "centre_eV": -3.92, "lower_mark_eV": -6.9, "upper_mark_eV": -1.1}}, "states_at_the_fermi_level_per_eV_per_atom": 0.43, "mean_states_per_eV_per_atom_in_ranges_from_the_fermi_level": {"−1.5 to 0 eV": 0.42, "−0.3 to 0 eV": 0.41, "0 to 0.3 eV": 0.55, "0 to 1.5 eV": 0.76}, "shares_at_the_fermi_level_percent": {"Ti 3d": 32, "Cr 3d": 30, "Ir 5d": 15, "Al 3p": 10, "Ag 4d": 3, "the rest": 10}, "states_at_the_fermi_level_per_eV_per_atom_of_its_element": {"Ti 3d": 0.55, "Cr 3d": 1.05, "Ir 5d": 0.26, "Ag 4d": 0.089, "Al 3p": 0.17}}, "ground_state": {"method": "r²SCAN", "program": "our DFT code", "energy_above_hull_meV_per_atom": 78, "magnetic_order": "ferromagnetic"}, "notes_on_the_results": {"notes": ["Within 1.5 eV of the Fermi level the density of states, per eV and atom and averaged over about 0.1 eV, is highest (1.33) at the upper end of that range. Within 1.5 eV of the Fermi level it is lowest (0.27) at −0.45 eV."]}, "run_times": {"this_property": ["Our DFT code, r²SCAN single point with density of states (8 atoms, 384 k-points, 2,475-point k-mesh for the density of states, spin-polarised): 52 s on 16 vCPUs (AMD EPYC)."]}}